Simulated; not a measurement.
{"formula": "TaNi15Cu4", "space_group": "P4/mmm", "property": "electric field gradients and quadrupole couplings", "method": {"name": "r²SCAN", "program": "our DFT code", "known_error": "In our tests on 74 crystals, none a known magnet or with a U, 83 quadrupole couplings lay typically 10% from the measured ones, but small ones can be far off, and in four salts with nearly degenerate d orbitals Fe's Mössbauer splittings were mostly 1.6 to 3 times too large."}, "notes": ["The gradients are for atoms at rest. Vzz is the tensor's principal value of largest size. A coupling is the size of eQVzz/h, for the isotope's tabulated quadrupole moment Q (Stone, IAEA, INDC(NDS)-0833, 2021). A site's number counts its element's sites in the structure's order.", "Spin–orbit coupling is left out, which can move the gradients at and beside Ta. In our tests it moved some heavy elements' by next to nothing, and Bi's in Bi₂Se₃ by over half.", "The gradients are those of the magnetic state, whose order, uneven filling of the orbitals or slight distortion can give a site a gradient or an asymmetry that the structure's symmetry forbids. Where it makes a site's atoms differ, the largest is given. An NQR line leaves out the hyperfine field of that order, which would split it.", "The remaining notes are on the crystal's structure and ground state.", "r²SCAN can give a metal moments that are too large, or that the real one lacks, and can choose the wrong order."], "caution": "Some of these results are doubtful; see the notes after them.", "structure": {"cell": {"a": 3.545, "c": 17.45}, "sites": [["Ta", "1a", 0, 0, 0], ["Ni", "1c", 0.5, 0.5, 0], ["Ni", "2e", 0, 0.5, 0.5], ["Ni", "2h", 0.5, 0.5, 0.2047], ["Ni", "2h", 0.5, 0.5, 0.4019], ["Ni", "4i", 0, 0.5, 0.1051], ["Ni", "4i", 0, 0.5, 0.3033], ["Cu", "2g", 0, 0, 0.2056], ["Cu", "2g", 0, 0, 0.4016]], "relaxed_in": "r²SCAN", "starting_structure": "a calculated one from the Alexandria database"}, "values": {"sites": {"Ta": {"Vzz_1e21_V_per_m2": -1.06, "asymmetry": 0.0, "isotope": "181Ta", "quadrupole_coupling_size_MHz": 80.9, "highest_NQR_line_MHz": 17.3}, "Ni1": {"Vzz_1e21_V_per_m2": -4.9, "asymmetry": 0.0, "isotope": "61Ni", "quadrupole_coupling_size_MHz": 19.2, "highest_NQR_line_MHz": 9.6}, "Ni2": {"Vzz_1e21_V_per_m2": 1.66, "asymmetry": 0.26, "isotope": "61Ni", "quadrupole_coupling_size_MHz": 6.5, "highest_NQR_line_MHz": 3.29}, "Ni3": {"Vzz_1e21_V_per_m2": 2.22, "asymmetry": 0.0, "isotope": "61Ni", "quadrupole_coupling_size_MHz": 8.71, "highest_NQR_line_MHz": 4.36}, "Ni4": {"Vzz_1e21_V_per_m2": 1.28, "asymmetry": 0.0, "isotope": "61Ni", "quadrupole_coupling_size_MHz": 5.01, "highest_NQR_line_MHz": 2.5}, "Ni5": {"Vzz_1e21_V_per_m2": -1.14, "asymmetry": 0.21, "isotope": "61Ni", "quadrupole_coupling_size_MHz": 4.46, "highest_NQR_line_MHz": 2.25}, "Ni6": {"Vzz_1e21_V_per_m2": 1.69, "asymmetry": 0.39, "isotope": "61Ni", "quadrupole_coupling_size_MHz": 6.61, "highest_NQR_line_MHz": 3.39}, "Cu1": {"Vzz_1e21_V_per_m2": 0.13, "asymmetry": 0.0, "Vzz_axis": "along c", "isotope": "63Cu", "quadrupole_coupling_size_MHz": 0.715, "highest_NQR_line_MHz": 0.357}, "Cu2": {"Vzz_1e21_V_per_m2": 0.03}}}, "ground_state": {"method": "r²SCAN", "program": "our DFT code", "energy_above_hull_meV_per_atom": 44, "magnetic_order": "ferromagnetic", "kind_of_order_is_decided_in_this_method": false}, "notes_on_the_results": {"notes": ["At Cu2, a coarser mesh of k-points changes the gradient by 64%.", "By Löwdin's projections, Cu1's d orbitals hold 9.75 electrons, and dxy + dx²−y² − (dxz + dyz)/2 − dz² is 0.00, with z along the axis of Vzz; Cu2's d orbitals hold 9.73 electrons, and dxy + dx²−y² − (dxz + dyz)/2 − dz² is 0.00, with z along the axis of Vzz. These counts move charge from anions to cations, so they compare only between sites with like neighbours, and to about 0.03 electron. A positive imbalance makes Vzz more positive, but uneven p orbitals, which aren't counted, often outweigh it.", "The gradient at Ni1, Ni2, Ni3, Ni4, Ni5 and Ni6 is less sure than the known error says. In our repeats of gradients over 0.3 × 10²¹ V/m² that passed our other checks, our DFT code's and VASP's sizes differed by over a quarter at 17 of 48 sites of Ni and 12 of 44 of Ir, against 4% of all others.", "At Ta, Ni1, Ni2, Ni3, Ni4, Ni5 and Ni6, a coarser mesh of k-points may change the gradient by up to a quarter, or by 0.04 × 10²¹ V/m² where it is small.", "At Cu2 the asymmetry comes out as 0.00, with Vzz along c, and 63Cu's coupling and highest NQR line as 0.138 and 0.069 MHz. Only Vzz is given as a value, and it shows only that the gradient is near zero, since in a metal so small a one may be mostly the k-mesh's noise.", "The remaining notes are on the crystal's structure and ground state.", "The magnetic order is undecided, since the lowest states are too close to rank with confidence."]}, "run_times": {"this_property": ["Our DFT code, r²SCAN single point with electric field gradients, 2 runs (20 atoms, spin-polarised): 2.0 min (392 k-points) and 3.8 min (900 k-points) on 16 vCPUs (Intel Xeon).", "Our DFT code, r²SCAN single point (20 atoms, 968 k-points, spin-polarised): 5.5 min on 16 vCPUs (Intel Xeon).", "Together these used 3.0 vCPU-hours."]}}